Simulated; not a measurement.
{"what": "Modifying a surface, as before an etch: added HCl, on β-Si₃N₄(0001) with 6.0 OH and 6.0 NH per nm²", "coverage": "2 HCl molecules in the cell, which is 1.3 per nm², or 2/3 for each (1×1) cell of the unreconstructed face", "series": "The coverage changes, through 1, 2, 4, 6 and 8 in the cell.", "method": "Plane-wave PAW DFT in our DFT code, with a smooth cutoff centred on 570 eV, a Γ-centred 2×2 mesh, a dipole correction, and Gaussian smearing of 0.02 eV, extrapolated to zero. Slabs and gases were relaxed in r²SCAN+rVV10. RPBE, rev-vdW-DF2 and HSE06 are single points on the r²SCAN+rVV10 structures and lattice, and of those only rev-vdW-DF2 has dispersion. The cell keeps the untreated lattice, so a modified layer can be strained. Energies have no zero-point, thermal or spin–orbit terms, and none is a barrier. Each slab's energy had a search for lower electronic states, spin-polarised ones included (a lighter one in HSE06). Each gas is the lowest of a few shapes, in each functional's own lowest spin, which needn't be the measured ground state.", "starting_surface": "H₃₆N₆₀O₉Si₄₅, over 149.9 Å². The slab was cut from the bulk crystal, with five atomic planes. Its lowest layers are held at the bulk's places, and their cut bonds are capped with H. Its top was annealed with the learned potential PET-MAD-S 1.6, and r²SCAN+rVV10 then chose among several forms. The crystal's own narrow channels run straight through the slab, to its held back. Its lowest empty level lies at its back.", "search": "Basin hopping with short anneals, on the learned potentials PET-MAD-XS and PET-MAD-S (1.6), which have no spin, tried 3,788 structures, with the added atoms on the surface, in its bonds and beneath it. The lowest structures at a neighbouring coverage (after a further search) and with other added elements were also tried here, first on a learned potential. The structure shown was missed by this coverage's own search, and found by a further search from a neighbouring coverage's lowest. The surface's own atoms could move, but none was added or lost. A structure didn't count if a molecule had come off (but for a hydride that hydrogen bonds hold), if two like added atoms had bonded, if one lay among the held atoms, or if it stood over 6 Å above the starting top. DFT calculated 21 of them and relaxed 19, with PET-MAD-S choosing the optimiser's steps. The lowest in this cell needn't be the real surface's form, nor one that it can reach.", "known_errors": "This surface's values haven't been checked against measurements. On elemental metals, r²SCAN+rVV10 overbound 14 measured adatoms by a mean 12% of their bonds (0.41 eV), and RPBE erred by 5%. Against nine measured enthalpies of reactions among main-group gases, the bare electronic energies were off by a mean 2% (0.16 eV) in r²SCAN+rVV10, 8% in RPBE, 5% in rev-vdW-DF2 and 2% in HSE06. Against four of tungsten's fluorides, which also lack spin–orbit coupling, r²SCAN+rVV10 overbound by a mean 7% (0.9 eV). Removal energies haven't been checked against measurements, and aren't etch rates. They can jump by several eV between coverages, with how well the hole heals. Of about 1,600 whose remaining atoms another calculation also reached, a fifth were over 10% lower with the rest in its lowest known form. RPBE's removal energies can be far below the others'. In one test each on Si, TiN and HfO₂, relaxing the slabs in RPBE at its own volume raised them by 1, 5 and 19% (up to 0.65 eV), which closed under a fifth of that difference. A second search, twice as hard and from another seed, ended over 0.05 eV a cell above or below the first in 3 of 78 plain overlayers, and in 33 of 76 rebuilt layers. Those 33 differed by a median 3% of the mean reaction energy (0.04 eV), and four by over 10%. On the same structures and one k-point, VASP differed from our DFT code by a mean 0.7% in both 173 reaction energies (0.01 eV) and 100 removal energies (0.03 eV). Lower structures can still have been missed. A rebuilt layer's shift of levels depends on the structure that its search ended in, which all the methods share. In 76 such layers a second search moved it by a mean 22% (0.24 eV) in r²SCAN+rVV10, and by up to 2 eV, with a change of sign. It moved 78 plain overlayers' shifts by a mean 4%, and seven of those by 0.05 to 0.5 eV.", "lowest_structure_in_r²SCAN+rVV10": "Back bonds broken in the cell: 4 (2 of them to the starting surface's bridging OH, NHₓ or F). Added atoms that lie beneath a neighbour, other than H on N, O or a halogen: 0. Atoms other than H, N, O, S and halogens that lie over 1.2 Å from the starting places that they best match: 1 Si (up to 2.9 Å). Still whole: 0 of the 2 HCl. New bonds to the starting surface's terminal groups aren't counted, though those can take part. Formed, and still on the surface: 1 NH₃.", "reaction_energies_eV (negative is downhill)": [{"reaction": "HCl(g) → HCl(surface, split or whole)", "methods_on_its_sign": "they agree, but in r²SCAN+rVV10 the starting surface's own lower form could account for its being downhill"}], "taking_off_an_atom": {"about": "The energy to take one atom of the surface into the gas, alone or with ligands from within 5 Å. PET-MAD-S ranked up to 12 unlike atoms that have enough within that reach, mostly with only their own and the nearest others, and DFT relaxed what the easiest of those left behind. That had no further search, so each value is an upper bound on its reaction's energy in this cell. A lone atom was taken from a modified site. Bonds and moves are net changes, since a like atom can drop into the hole. Only these products were tried.", "from_this_surface": [{"leaves_as": "NH₃(g)", "its_unpaired_electrons_in_r²SCAN+rVV10": 0, "energy_eV": {"RPBE": 0.36, "rev-vdW-DF2": 0.72, "HSE06": 0.55}, "methods_on_the_sign": "they agree", "its_ligands": "It had 3 of its 3 ligands already.", "atoms_tried": 12, "largest_move_of_the_rest_Å": 0.83}]}, "the_modified_layer": {"about": "All in r²SCAN+rVV10, as means over each group. For the surface's own atoms, two numbers are the values before and after the modification. Bonds are judged by distance. A back bond joins two of the starting surface's atoms, other than H and terminal groups, and counts as broken once it's 25% longer or another atom has gone into it. ICOHP (more negative for a stronger covalent bond, and not a bond energy) and the bond order ICOBI come from our DFT code's own, still provisional projection, and compare only between bonds of the same elements. Bader's charges are left out where their basins are in doubt. Löwdin's depend on the projection, and show only trends. The starting surface already has atoms like the added ones, so which count as added, here and in the structure, goes only by matching their places, and differs from the net change. That also counts any contact that has only slipped across our limit for a bond, with hardly a move.", "added_atoms": [{"atoms": "2 Cl, bonded to 1 Si", "height_over_those_Å": 1.07, "Bader_charge_e": -0.77, "Löwdin_charge_e": -0.22, "Cl–Si": {"length_Å": 2.036, "ICOHP_eV": -7.81, "ICOBI": 0.88}}, {"atoms": "2 H, bonded to 1 N", "height_over_those_Å": 0.45, "Bader_charge_e": 0.39, "Löwdin_charge_e": 0.34, "H–N": {"length_Å": 1.014, "ICOHP_eV": -8.88, "ICOBI": 0.88}}], "net_change_in_the_count_of_H_atoms, by_their_bonds_to_atoms_other_than_H": {"H on N": 4, "H on O": -2}, "lowest_and_highest_added_atom_over_the_starting_top_Å": [1.18, 2.65], "mean_distance_to_the_nearest_like_added_atom_Å": {"Cl": 3.3, "H": 1.64}, "the_surface's_atoms": [{"atoms": "1 lifted N, bonded to 2 H of the added atoms", "rise_Å": 3.04, "Bader_charge_e": [-2.01, -1.12], "change_of_Löwdin_charge_e": 0.22, "back_bonds_an_atom": {"before": 2.0, "kept": 0.0, "broken": 2.0}}, {"atoms": "1 Si, bonded to 2 Cl of the added atoms", "rise_Å": 1.44, "Bader_charge_e": [3.25, 3.21], "change_of_Löwdin_charge_e": -0.11, "back_bonds_an_atom": {"before": 3.0, "kept": 0.0, "broken": 3.0}}], "broken_back_bonds_in_the_cell": 4, "held_by_hydrogen_bonds_alone": {"NH₃": 1}}, "levels_eV": {"about": "The edges are the highest filled and lowest empty levels on the mesh, from the vacuum over the top face. The whole slab's are often states of its untreated back, so the upper half's take only levels with a third or more of their weight above about the starting slab's middle, and can jump by 1 eV or more as a level crosses that share. They are a thin slab's, which may be surface states, and aren't the bulk's ionisation energy or electron affinity.", "edges": {"r²SCAN+rVV10": {"before": {"whole_slab": [-6.61, -1.92], "upper_half": [-6.83, -1.44]}, "after": {"whole_slab": [-5.7, -1.03], "upper_half": [-5.83, -0.98]}}, "HSE06": {"before": {"whole_slab": [-7.24, -2.17], "upper_half": [-7.47, -1.27]}, "after": {"whole_slab": [-6.33, -1.26], "upper_half": [-6.47, -0.96]}}}, "rise_of_the_vacuum_level_over_the_held_atoms'_potential": {"RPBE": -0.86, "rev-vdW-DF2": -0.89}}, "other_structures": {"others_that_r²SCAN+rVV10_relaxed_to_within_0.01_to_0.2_eV_a_cell": 3, "some_with_other_sites_or_bonds (which needn't be the next lowest)": [{"r²SCAN+rVV10_energy_above_this_one_eV_a_cell": 0.82, "added_atoms": "1 Cl bonded to 1 H; 1 Cl bonded to 1 Si; 1 H bonded to 1 Cl; 1 H bonded to 1 N. Broken bonds of the surface's own: 2."}, {"r²SCAN+rVV10_energy_above_this_one_eV_a_cell": 0.93, "added_atoms": "1 Cl bonded to 1 H; 1 Cl held by hydrogen bonds alone; 1 H bonded to 1 Cl and 1 O; 1 H bonded to 1 N. Broken bonds of the surface's own: 0."}, {"r²SCAN+rVV10_energy_above_this_one_eV_a_cell": 0.93, "added_atoms": "2 Cl held by hydrogen bonds alone; 1 H bonded to 1 N; 1 H bonded to 1 O. Broken bonds of the surface's own: 0."}]}, "structure": {"about": "Relaxed in r²SCAN+rVV10, in Cartesian Å, and without its 81 deepest atoms.", "cell": [[13.158, 0.0, 0.0], [-6.579, 11.395, 0.0], [0.0, 0.0, 28.0]], "added": ["H 7.40 3.99 12.97", "H 6.13 4.14 11.94", "Cl 0.66 1.47 11.55", "Cl -1.91 3.55 11.50"], "others": ["N 7.11 3.88 12.00", "H 7.16 2.89 11.77", "H -2.71 8.49 11.11", "H 8.05 4.71 10.96", "Si -0.94 2.09 10.46", "O 0.23 5.29 10.37", "O 4.58 4.80 10.33", "O 2.07 8.98 10.33", "O 8.67 5.22 10.33", "O 6.75 8.91 10.32", "O 6.74 1.39 10.32", "O -2.21 8.70 10.32", "O 11.11 0.94 10.30", "H 1.84 8.04 10.28", "H 6.04 9.57 10.27", "H -0.57 5.83 10.22", "H 5.93 1.90 10.09", "H 5.43 5.21 10.06", "H 1.91 3.18 9.95", "H -0.62 10.14 9.81", "H 9.10 3.09 9.80", "H -3.77 10.43 9.73", "H -2.48 5.61 9.64", "H 2.98 6.48 9.61", "H 4.09 9.38 9.60", "H 6.12 6.99 9.60", "H 3.97 1.74 9.54", "N 2.24 3.90 9.32", "N 2.20 11.38 9.17", "N 8.76 7.61 9.12", "Si 3.93 4.00 9.06", "Si 1.16 5.20 9.05", "Si 8.12 6.02 9.04", "Si 7.73 1.34 9.02", "Si 1.55 9.80 9.02", "Si 7.73 8.98 9.01", "Si -2.70 7.82 9.01", "Si 10.47 0.19 9.00", "O -0.37 2.47 8.99", "N 6.41 6.23 8.99", "N -2.03 6.24 8.98", "N 4.52 2.38 8.97", "N -4.44 10.37 8.97", "N 4.56 10.01 8.95", "N -0.14 9.95 8.93", "N 2.22 6.55 8.93", "N 8.74 2.71 8.93", "H 1.87 1.86 8.31", "N -2.19 11.36 7.66", "N 4.40 7.59 7.64", "N 10.94 3.82 7.62", "N 4.43 4.77 7.58", "N 0.22 5.21 7.58", "Si -1.15 9.98 7.57", "Si -1.50 5.39 7.57", "Si 9.22 3.61 7.57", "Si 5.42 6.19 7.56", "N 8.52 5.19 7.56", "N -2.18 8.59 7.56", "N 11.00 0.99 7.55", "Si -3.91 11.17 7.55", "Si 5.07 1.55 7.55", "Si -1.21 2.43 7.55", "N 6.79 1.39 7.55", "Si 5.09 9.17 7.55", "N 6.80 9.02 7.54", "Si 2.68 7.42 7.54", "N 1.99 8.99 7.53", "N 1.97 1.32 7.46"]}, "run_times": ["r²SCAN+rVV10 relaxation of the starting surface in our DFT code, with other functionals' single points (150 atoms): 835 s on 16 vCPUs (AMD EPYC).", "r²SCAN+rVV10 relaxations of a gas in our DFT code, with other functionals' single points, 2 runs (2 to 4 atoms): 56 to 291 s each on 8 vCPUs (AMD EPYC).", "relaxations with the treatment undone, on the learned potential PET-MAD-S (1.6): 61 s on 16 vCPUs (AMD EPYC 9755).", "HSE06 single points in our DFT code, from r²SCAN+rVV10's states, 2 runs (150 to 154 atoms): 35 to 67 s each on one H100.", "basin hopping on the learned potentials PET-MAD-XS and PET-MAD-S (1.6), 3 runs (154 atoms): 2,213 to 3,722 s each on 16 vCPUs (AMD EPYC, Intel Xeon).", "r²SCAN+rVV10 relaxations of a coverage's candidates in our DFT code, with other functionals' single points, 3 runs (154 atoms): 458 to 3,072 s each on 16 vCPUs (AMD EPYC, AMD EPYC 9755).", "relaxations with a learned potential, and not DFT, 2 runs (154 atoms): 2 to 5 s each on one shared H100.", "r²SCAN+rVV10 relaxations of the surfaces that products leave behind, in our DFT code, with other functionals' single points (150 atoms): 898 s on 16 vCPUs (Intel Xeon 6975P-C)."]}